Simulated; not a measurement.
{"formula": "LaSc4Ag5", "space_group": "P4/mmm", "property": "relaxed structure and formation energy", "method": {"name": "r²SCAN", "program": "dft", "known_error": "On alloys and other crystals with few anions or none in our tests, it missed measured formation enthalpies by 0.05 eV per atom and volumes by 1.5% on average. Its competing phases and elements may have used any of our builds. Put on one zero, their energies agreed within 0.13 meV per atom in nine of ten, but about one magnetic run in fifty ended in another state."}, "notes": ["A learned potential took the relaxation's first steps, and DFT finished it. No distortion of lower symmetry was looked for, except any that an order of spins or orbitals brings, so the crystal may be unstable against one.", "The hull is built from a list of measured and predicted phases of these elements, in the same method. Most of those were relaxed by a learned potential and then loosely by DFT, which in a few left the potential's cell as it was.", "In our tests the cohesive energies of 22 transition metals missed by 0.4 eV per atom on average, and a compound carries its elements' errors in proportion.", "The states at the Fermi level are averaged over about 0.1 eV.", "A label such as Sc1 counts that element's sites, in the structure's order.", "The formation energy is relative to double hcp La, hcp Sc (ferromagnetic in r²SCAN, unlike the real metal; the moments lower that metal by about 40 meV per Sc atom) and fcc Ag.", "Our list of phases has no other structure of this formula, so none was compared."], "structure": {"cell": {"a": 3.452, "c": 17.806}, "sites": [["La", "1a", 0, 0, 0], ["Sc", "2g", 0, 0, 0.2158], ["Sc", "2g", 0, 0, 0.4051], ["Ag", "1d", 0.5, 0.5, 0.5], ["Ag", "2h", 0.5, 0.5, 0.1276], ["Ag", "2h", 0.5, 0.5, 0.3094]], "relaxed_in": "r²SCAN", "before_relaxation": {"source": "a calculated one from the Alexandria database", "space_group": "P4/mmm", "cell": {"a": 3.463, "c": 17.975}, "sites": [["La", "1a", 0, 0, 0], ["Sc", "2g", 0, 0, 0.214], ["Sc", "2g", 0, 0, 0.4049], ["Ag", "1d", 0.5, 0.5, 0.5], ["Ag", "2h", 0.5, 0.5, 0.1257], ["Ag", "2h", 0.5, 0.5, 0.3091]]}}, "values": {"formation_energy_eV_per_atom": -0.257, "energy_above_hull_meV_per_atom": 10, "cohesive_energy_eV_per_atom": 3.7, "band_gap_eV": 0.0, "states_at_fermi_level_per_eV_per_atom": 0.71, "unenhanced_sommerfeld_coefficient_mJ_per_K2_per_mol_of_atoms": 1.67, "density_g_per_cm3": 6.72, "volume_Å3_per_atom": 21.21, "magnetic_order": "none", "dimensions_of_bonding": 3, "is_polar": false, "nearest_neighbours_Å": {"Sc–Ag": 2.9, "La–Ag": 3.33}, "neighbours": {"La": "8 Ag at 3.33 Å, 4 La at 3.45 Å and 2 Sc at 3.84 Å", "Sc1": "8 Ag (4 at 2.90 and 4 at 2.96 Å), 5 Sc (1 at 3.37 and 4 at 3.45 Å) and 1 La at 3.84 Å", "Sc2": "8 Ag (4 at 2.97 and 4 at 2.98 Å) and 6 Sc (1 at 3.37, 1 at 3.38 and 4 at 3.45 Å)", "Ag1": "8 Sc at 2.97 Å and 6 Ag (2 at 3.39 and 4 at 3.45 Å)", "Ag2": "4 Sc at 2.90 Å, 5 Ag (1 at 3.24 and 4 at 3.45 Å) and 4 La at 3.33 Å", "Ag3": "8 Sc (4 at 2.96 and 4 at 2.98 Å) and 6 Ag (1 at 3.24, 1 at 3.39 and 4 at 3.45 Å)"}, "lowest_mixture_of_other_formulas": [{"formula": "ScAg", "space_group": "Pm-3m", "share_of_atoms": 0.8, "formation_energy_eV_per_atom": -0.266, "structure_is_from": "the Materials Project"}, {"formula": "LaAg", "space_group": "Pnma", "share_of_atoms": 0.2, "formation_energy_eV_per_atom": -0.268, "structure_is_by_analogy": true}], "energy_above_that_mixture_meV_per_atom": 10}, "notes_on_the_results": {"notes": ["The relaxed crystal is itself among the listed phases, one from Alexandria.", "No lower state came from starting with parallel or opposed spins. The first, coarse run had moments, which died in the relaxation."]}, "run_times": {"relaxation_and_ground_state": ["The learned potential PET-MAD, first guess at the structure, which DFT may not use (10 atoms): 14 s on 4 vCPUs (AMD EPYC).", "r²SCAN single point, 9 runs: from 10 s (10 atoms, 144 k-points, light settings) to 38 s (20 atoms, 72 k-points, spin-polarised, light settings) on 4 vCPUs (AMD EPYC), summing to 2.8 min.", "r²SCAN single point, 3 runs (20 atoms, spin-polarised, light settings): from 13 s (81 k-points) to 20 s (72 k-points) on 16 vCPUs (AMD EPYC), summing to 47 s.", "r²SCAN relaxation, 2 runs (10 atoms, 256 k-points, spin-polarised): 13 s (5 steps) and 17 s (4 steps) on 16 vCPUs (AMD EPYC).", "r²SCAN single point with band energies (10 atoms, 256 k-points, bands at 130 k-points): 11 s on 16 vCPUs (AMD EPYC).", "Together these used 35 vCPU-minutes."]}}